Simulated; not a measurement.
{"formula": "Rb3Zn2MnF9", "space_group": "P-3m1", "property": "orbital make-up of the electronic states", "method": {"name": "r²SCAN+U (U = 1.7 eV on Mn), with Löwdin's projections of the states", "program": "our DFT code", "known_error": "In our tests on eleven compounds of Cr to Ni, VASP's U, which acts on other orbitals than our DFT code's, gave the d states 1 to 9 points more of the valence edge, in one made the lowest empty state another band's, and moved the d states' centre up by up to 0.4 eV and the anion's p down by up to 0.6 in the five where those were compared, while another choice of orbitals often changes a share by 10 to 60% of itself."}, "notes": ["Our DFT code projects the states on free atoms' orbitals, made orthogonal by Löwdin's method, and our own script averages over energy, so counts and shares are approximate.", "A shell's centre is the mean energy of the middle 80% of its filled states, over all its element's atoms, and its marks are the means around their 10% and 90% points. Its count includes its share of the bonds, so a formally empty shell has one too.", "What a shell has below the lowest energy that is counted, as in the 2s bands of N, O and F, is left out, so its count can be short.", "In our tests against measurement (in arXiv:1505.05245 and arXiv:2007.11150), r²SCAN put the d states of Zn and Cd 1.6 to 3.2 eV too high.", "Energies are from the valence-band top, and states are counted down to −12 eV, or −17 for Rb 4p and Zn 3d. A shell may have gaps between its marks, so its centre is a mean and needn't be a level. Weight in a distant band can pull a mark far out, and the centre too.", "The U lowers the filled states of the shell that it acts on and raises the empty ones, so these figures depend on its size.", "The shares of the highest filled and the lowest empty state are means over any states that are degenerate with them. Those within 0.3 eV can differ, since a flatter band nearby can outweigh that state.", "These states are calculated without spin–orbit coupling, which would split Rb 4p.", "The remaining notes are on the crystal's structure and ground state.", "In our tests on five chlorides and bromides, the gap in r²SCAN with a U was up to 1.5 eV too narrow. We have tested no fluoride, whose gap may be several eV too narrow.", "r²SCAN+U can choose the wrong magnetic order, or give one to a crystal that really has none."], "caution": "Some of these results are doubtful; see the notes after them.", "values": {"filled_shells": {"Rb 4p": {"electrons_per_atom": 6.0, "centre_eV": -9.17, "lower_mark_eV": -9.4, "upper_mark_eV": -8.6}, "Zn 3d": {"electrons_per_atom": 10.0, "centre_eV": -4.68, "lower_mark_eV": -6.1, "upper_mark_eV": -2.8}, "Mn 3d": {"electrons_per_atom": 5.1, "centre_eV": -1.81, "lower_mark_eV": -4.8, "upper_mark_eV": -0.2}, "F 2p": {"electrons_per_atom": 5.8, "centre_eV": -3.88, "lower_mark_eV": -6.0, "upper_mark_eV": -2.7}}, "shares_within_0.3_eV_of_the_valence_band_top_percent": {"Mn 3d": 64, "F 2p": 30, "Zn 3d": 3, "the rest": 3}, "shares_within_0.3_eV_of_the_conduction_band_bottom_percent": {"F 2p": 3, "the rest": 97}, "shares_of_the_highest_filled_state_percent": {"Mn 3d": 59, "F 2p": 35, "Zn 3d": 5, "the rest": 1}, "shares_of_the_lowest_empty_state_percent": {"F 2p": 1, "the rest": 99}}, "structure": {"cell": {"a": 5.869, "c": 7.191}, "sites": [["Rb", "1a", 0, 0, 0], ["Rb", "2d", "1/3", "2/3", 0.3318], ["Zn", "2d", "1/3", "2/3", 0.8371], ["Mn", "1b", 0, 0, 0.5], ["F", "3e", 0.5, 0, 0], ["F", "6i", 0.1701, 0.8299, 0.6715]], "relaxed_in": "r²SCAN+U (U = 1.7 eV on Mn)", "starting_structure": "a calculated one from the Alexandria database"}, "ground_state": {"method": "r²SCAN+U", "program": "our DFT code", "energy_above_hull_meV_per_atom": 0, "magnetic_order": "antiferromagnetic"}, "notes_on_the_results": {"notes": ["The highest energy at which Rb 4p holds most of the states is −8.91 eV, and the next band begins 1.90 eV above that.", "The rest of the states lies in shells that aren't named, such as most elements' outer s, or in no orbital, as between the atoms. At the conduction-band bottom it is so large that the named shells are a poor description. Most metals' empty p shells aren't projected on, so their neighbours' counts and shares take in part of that weight."]}, "run_times": {"this_property": ["Our DFT code, r²SCAN+U single point with density of states (30 atoms, 5×5×5 k-mesh, 11×11×11 k-mesh for the density of states, spin-polarised): 1.9 min on 16 vCPUs (AMD EPYC)."]}}